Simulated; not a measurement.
{"formula": "KTcO4", "space_group": "I4_1/a", "property": "point defect", "of": {"defect": "V on Tc's site"}, "method": {"name": "HSE06 supercell at one k-point, with the atoms held where r²SCAN left them after a search in PBEsol, and corrected for its size", "program": "VASP 6.6.1, with our DFT code for the band gap and the permittivities, and pydefect 0.10.1 for the correction", "known_error": "Twelve levels of V to Ni in five semiconductors, none an oxide or halide, lay 0.2 eV too near the valence band on average and up to 0.75; it binds localised holes less deeply than our study in r²SCAN, by up to 2 eV in the widest gaps."}, "notes": ["Charges from +2 to −2 were calculated, in a supercell of 60 atoms whose images lie 10.9 Å apart. There, at one mean-value k-point, away from Γ, VASP relaxed 23 defect structures with PBEsol, and then, with r²SCAN, the best at each charge that the defect held. A relaxation stops, often at its first step in the second functional, once it is predicted to gain under 4 meV more in the first or 8 meV in the second, and that gain is counted. One that runs out of steps may have up to 50 meV left. The size correction (after Kumagai and Oba) uses a static permittivity of 4.8 to 5.6 by axis.", "VASP then ran HSE06 on five of the defect's structures and on the perfect cell, with the atoms held. Those are the states that were stable in r²SCAN or might become so, with any other spin that lay lowest in PBEsol but that neither of the two could hold, and the hybrid hasn't tested any other charge. The valence-band top is the perfect cell's highest level, moved by r²SCAN's step from its k-point to the true top, and the gap of 4.8 eV is HSE06's by our DFT code.", "Where V has a partly filled d or f shell, its levels are less sure, since its structures and spins come from semilocal functionals, and a hybrid too can misplace such a shell.", "This V has no valence electron left to give once the defect's charge is −2, so at 0 the further holes are on the host's atoms. Only the nearest neighbours are listed, so longer bonds may be left out.", "The remaining notes are on the crystal's structure and ground state.", "The gap in r²SCAN is typically 20 to 30% too narrow, by our tests."], "caution": "Some of these results are doubtful; see the notes after them.", "structure": {"origin_choice": 2, "cell": {"a": 5.657, "c": 12.62}, "sites": [["K", "4a", 0, 0.25, 0.125], ["Tc", "4b", 0, 0.25, 0.625], ["O", "16f", 0.1198, 0.0314, 0.7024]], "relaxed_in": "r²SCAN", "starting_structure": "a calculated one from the Materials Project"}, "values": {"host_band_gap_eV": 4.77, "stable_charges": [1, 0, -1, -2], "transition_levels": [{"charges": "+1/0", "above_valence_band_eV": 2.35, "below_conduction_band_eV": 2.42}, {"charges": "0/-1", "above_valence_band_eV": 3.77, "below_conduction_band_eV": 1.0}, {"charges": "-1/-2", "above_valence_band_eV": 4.31, "below_conduction_band_eV": 0.46}]}, "ground_state": {"method": "r²SCAN", "program": "our DFT code", "energy_above_hull_meV_per_atom": 0, "magnetic_order": "none"}, "notes_on_the_results": {"notes": ["As the Fermi level rises through the gap, the defect's charge goes from +1 to 0, then −1, then −2. (+1/0) lies 2.35 eV above the valence-band top and 2.42 eV below the conduction-band bottom. (0/−1) lies 3.77 eV above the valence-band top and 1.00 eV below the conduction-band bottom. (−1/−2) lies 4.31 eV above the valence-band top and 0.46 eV below the conduction-band bottom.", "Counting from the valence-band top, the study from r²SCAN's energies, in the same gap, has (+1/0) at 2.26 eV; (0/−1) unsettled at 3.05 eV; (−1/−2) at 4.69 eV. That study's energy at a charge of −1 isn't plain r²SCAN's, whose self-interaction tends to spread a carrier. The trapped hole's energy is taken from its orbital, as calculated in the same structure without that carrier.", "At a charge of −2, it has 4 O at 1.73 Å, where Tc had 4 O at 1.72 Å. At a charge of −1, with one unpaired electron and 89% of the atoms' spin on two O and one V, it has 4 O at 1.70 to 1.74 Å, where Tc had 4 O at 1.72 Å. At a charge of 0, it has 5 O at 1.66 to 2.02 Å, where Tc had 4 O at 1.72 Å, and lies 0.8 Å off the site, and one O atom has moved 1.5 Å off its site, and two O have formed a bond of 1.48 Å. At a charge of +1, with one unpaired electron and 89% of the atoms' spin on two O, it has 4 O at 1.62 to 1.96 Å, where Tc had 4 O at 1.72 Å (of which 1 O is now 2.01 Å away), and lies 0.9 Å off the site, and one O atom has moved 1.6 Å off its site, and two O have formed a bond of 1.34 Å.", "At a charge of −1, HSE06 leaves a force of 1.5 eV/Å, net of any in the perfect cell, on an atom, so that state might gain up to some tenths of an eV by relaxing. With self-interaction taken out, the study in r²SCAN traps a hole 4.69 eV from the valence-band top, at a charge of −1. Methods can differ by half an eV or more on such a carrier, even on one structure.", "In the study in r²SCAN, the last electron at a charge of −2 is bound hardly more deeply, if at all, than one that traps itself in the perfect crystal, which gains 0.62 eV with its self-interaction avoided. So it may belong or pass to the host, and that charge may not be stable. HSE06 often makes so wide a gap too narrow, by a few tenths of an eV or, in the widest, by over 2 eV, so levels may lie further from one edge or both than is given, and one just inside the true gap may be missed.", "The remaining notes are on the crystal's structure and ground state.", "Learned potentials relaxed some other structures of this formula and put them higher, and DFT didn't calculate them, so one may still be lower."]}, "run_times": {"this_property": ["Our DFT code, r²SCAN single point (12 atoms, 4×4×4 k-mesh): 7 s on 4 vCPUs (AMD EPYC).", "Our DFT code, HSE06 single point (12 atoms, 32 k-points): 39 s on 16 vCPUs (AMD EPYC).", "Our DFT code, r²SCAN single point with band energies (12 atoms, 5×5×5 k-mesh, bands at 4 k-points): 7 s on 4 vCPUs (AMD EPYC).", "Our DFT code, r²SCAN DFPT Γ-point phonons, permittivity and Born charges with their ground state (12 atoms, 4×4×4 k-mesh, further k-points of its own for the field's response): 20 s on 16 vCPUs (AMD EPYC).", "pydefect, finite-size charge corrections, 30 runs: 2 to 4 s each on 4 vCPUs, summing to 73 s.", "Its runs, timed or not, include those on the perfect crystal, and the semilocal search for the defect's structures."]}}